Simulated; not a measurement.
{"formula": "Rh4GeSb3", "space_group": "Pm", "property": "orbital make-up of the electronic states", "method": {"name": "r²SCAN, with Löwdin's projections of the states", "program": "our DFT code", "known_error": "In our tests on 61 crystals, our DFT code and VASP agreed within 0.05 eV on a centre and 1 point on a share nine times in ten, but another choice of orbitals often changes a share by 10 to 60% of itself, and typically moves a centre by 0.1 eV, or by 0.3 for an early metal's d and 0.7 for a metal's p."}, "notes": ["Our DFT code projects the states on free atoms' orbitals, made orthogonal by Löwdin's method, and our own script averages over energy, so counts and shares are approximate.", "A shell's centre is the mean energy of the middle 80% of its filled states, over all its element's atoms, and its marks are the means around their 10% and 90% points. Its count includes its share of the bonds, so a formally empty shell has one too.", "Energies are from the Fermi level, and states are counted down to −12 eV, or −17 for Ge 4s, Ge 4p, Sb 5s and Sb 5p. A shell may have gaps between its marks, so its centre is a mean and needn't be a level. Weight in a distant band can pull a mark far out, and the centre too.", "Densities of states are of both spins, and are converged to about 5%, except beside narrow peaks and in dips. Those at the Fermi level are averaged over about 0.1 eV, so beside a steep edge they take in its tail.", "The rest of the states lies in shells that aren't named, such as most elements' outer s, or in no orbital, as between the atoms. Most metals' empty p shells aren't projected on, so their neighbours' counts and shares take in part of that weight.", "These states are calculated without spin–orbit coupling, which would split Sb 5p."], "structure": {"cell": {"a": 5.843, "b": 3.815, "c": 6.376, "beta": 90.36}, "sites": [["Rh", "1a", 0, 0, 0], ["Rh", "1a", 0.4929, 0, 0.8772], ["Rh", "1b", 0.0078, 0.5, 0.3782], ["Rh", "1b", 0.4929, 0.5, 0.475], ["Ge", "1a", 0.2943, 0, 0.2756], ["Sb", "1a", 0.7978, 0, 0.5898], ["Sb", "1b", 0.1919, 0.5, 0.7746], ["Sb", "1b", 0.6848, 0.5, 0.0985]], "relaxed_in": "r²SCAN", "starting_structure": "a calculated one from the Open Quantum Materials Database"}, "values": {"filled_shells": {"Rh 4d": {"electrons_per_atom": 8.5, "centre_eV": -3.01, "lower_mark_eV": -5.3, "upper_mark_eV": -1.3}, "Ge 4s": {"electrons_per_atom": 1.5, "centre_eV": -9.11, "lower_mark_eV": -10.6, "upper_mark_eV": -4.6}, "Ge 4p": {"electrons_per_atom": 2.6, "centre_eV": -3.84, "lower_mark_eV": -6.9, "upper_mark_eV": -1.3}, "Sb 5s": {"electrons_per_atom": 1.6, "centre_eV": -10.4, "lower_mark_eV": -12.0, "upper_mark_eV": -5.4}, "Sb 5p": {"electrons_per_atom": 3.1, "centre_eV": -4.39, "lower_mark_eV": -7.0, "upper_mark_eV": -1.4}}, "states_at_the_fermi_level_per_eV_per_atom": 0.38, "mean_states_per_eV_per_atom_in_ranges_from_the_fermi_level": {"−1.5 to 0 eV": 0.51, "−0.3 to 0 eV": 0.31, "0 to 0.3 eV": 0.36, "0 to 1.5 eV": 0.41}, "shares_at_the_fermi_level_percent": {"Rh 4d": 64, "Sb 5p": 20, "Ge 4p": 5, "Sb 5s": 5, "Ge 4s": 2, "the rest": 4}, "states_at_the_fermi_level_per_eV_per_atom_of_its_element": {"Rh 4d": 0.49, "Ge 4s": 0.053, "Ge 4p": 0.16, "Sb 5s": 0.054, "Sb 5p": 0.2}}, "ground_state": {"method": "r²SCAN", "program": "our DFT code", "energy_above_hull_meV_per_atom": 11, "magnetic_order": "none"}, "notes_on_the_results": {"notes": ["Within 1.5 eV of the Fermi level the density of states, per eV and atom and averaged over about 0.1 eV, is highest (1.04) at −1.30 eV. Within 1.5 eV of the Fermi level it is lowest (0.17) at −0.40 eV."]}, "run_times": {"this_property": ["Our DFT code, r²SCAN single point with density of states (8 atoms, 324 k-points, 2,057-point k-mesh for the density of states): 64 s on 16 vCPUs (AMD EPYC)."]}}